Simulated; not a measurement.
{"formula": "Y2(CO3)2(C2O4)·2H2O", "space_group": "Cmcm", "property": "Bader charges", "method": {"name": "r²SCAN+rVV10, with Bader's analysis of the density", "program": "our DFT code", "known_error": "In our tests on over 100 crystals, our DFT code's and VASP's mean charges of an element differed by 0.01 e in the median, and by about 0.3 e at most, in perchlorates, where our DFT code's match a calculation with all the electrons."}, "notes": ["Sites are numbered by element in the order of the structure's list, and are given only where an element's atoms differ by 0.05 e or more.", "A Bader charge is not an oxidation state: in a salt it's usually smaller, and in an alloy it also counts how the atoms share the space.", "Our own script averages the atoms' charges, and gives any maximum of the density on a bond between two like atoms of a non-metal or metalloid to those atoms.", "The remaining notes are on the crystal's structure and ground state.", "The gap in r²SCAN+rVV10 is typically 20 to 30% too narrow, by our tests."], "values": {"mean_charges_e": {"Y": 2.35, "H": 0.65, "C": 2.07, "O": -1.3}, "charges_of_unlike_sites_e": {"C1": 1.76, "C2": 2.38, "O1": -1.29, "O2": -1.3, "O3": -1.27, "O4": -1.32}, "mean_basin_volumes_Å3": {"Y": 11.8, "H": 1.9, "C": 4.3, "O": 15.5}}, "structure": {"cell": {"a": 14.932, "b": 7.771, "c": 9.49}, "sites": [["Y", "8e", 0.2076, 0, 0], ["H", "16h", 0.1001, 0.3954, 0.0042], ["C", "8f", 0, 0.099, 0.0069], ["C", "8g", 0.2241, 0.8071, 0.25], ["O", "8e", 0.3638, 0, 0], ["O", "8g", 0.1784, 0.9485, 0.25], ["O", "16h", 0.075, 0.171, 0.0118], ["O", "16h", 0.2468, 0.2548, 0.6309]], "relaxed_in": "r²SCAN+rVV10", "starting_structure": "a calculated one from the Materials Project"}, "ground_state": {"method": "r²SCAN+rVV10", "program": "our DFT code", "energy_above_hull_meV_per_atom": 4, "magnetic_order": "none"}, "notes_on_the_results": {"notes": ["The basins leave out 15% of the cell, where the density is under 0.001 electrons per bohr³.", "The remaining notes are on the crystal's structure and ground state.", "The crystal's relaxation began in space group C222_1 with 44 atoms in the primitive cell, and ended within 0.03 Å of the higher symmetry of space group Cmcm."]}, "run_times": {"this_property": ["Our DFT code, r²SCAN+rVV10 single point with Bader charges (44 atoms, 72 k-points): 27 s on 16 vCPUs (AMD EPYC)."]}}